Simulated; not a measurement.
{"formula": "AgCuAlF6", "space_group": "C2/c", "property": "electric field gradients and quadrupole couplings", "method": {"name": "r²SCAN+U (U = 3 eV on Cu)", "program": "dft", "known_error": "In our tests on 74 crystals, none a known magnet or with a U, 83 quadrupole couplings lay typically 10% from the measured ones, but small ones can be far off, and in four salts with nearly degenerate d orbitals Fe's Mössbauer splittings were mostly 1.6 to 3 times too large."}, "notes": ["The gradients are for atoms at rest. Vzz is the tensor's principal value of largest size. A coupling is the size of eQVzz/h, for the isotope's tabulated quadrupole moment Q (Stone, IAEA, INDC(NDS)-0833, 2021). A site's number counts its element's sites in the structure's order.", "The gradients are those of the magnetic state, whose order, uneven filling of the orbitals or slight distortion can give a site a gradient or an asymmetry that the structure's symmetry forbids. Where it makes a site's atoms differ, the largest is given. An NQR line leaves out the hyperfine field of that order, which would split it.", "The remaining notes are on the crystal's structure and ground state.", "In our tests on five chlorides and bromides, the gap in r²SCAN with a U was up to 1.5 eV too narrow. We have tested no fluoride, whose gap may be several eV too narrow.", "r²SCAN+U can choose the wrong magnetic order, or give one to a crystal that really has none.", "Where Cu is beyond divalent, the gap and the moments can be false: r²SCAN with a U gave both to LaCuO₃, whose films are paramagnetic metals (Wang et al., arXiv:2504.07369, 2025).", "With a U, an order of the d orbitals can distort a crystal far more than it really does."], "caution": "The crystal's structure or ground state is in some doubt; see the notes after the results.", "values": {"sites": {"Ag": {"Vzz_1e21_V_per_m2": 3.41, "asymmetry": 0.8}, "Cu": {"Vzz_1e21_V_per_m2": 29.5, "asymmetry": 0.05, "Vzz_axis": "towards a neighbouring F", "isotope": "63Cu", "quadrupole_coupling_size_MHz": 157, "highest_NQR_line_MHz": 78.4}, "Al": {"Vzz_1e21_V_per_m2": -0.55, "asymmetry": 0.56, "isotope": "27Al", "quadrupole_coupling_size_MHz": 1.96, "highest_NQR_line_MHz": 0.559}, "F1": {"Vzz_1e21_V_per_m2": -6.66, "asymmetry": 0.6}, "F2": {"Vzz_1e21_V_per_m2": -8.27, "asymmetry": 0.68}, "F3": {"Vzz_1e21_V_per_m2": -6.4, "asymmetry": 0.54}}}, "structure": {"cell": {"a": 5.06, "b": 9.031, "c": 10.303, "beta": 90.49}, "sites": [["Ag", "4a", 0, 0, 0], ["Cu", "4e", 0, 0.329, 0.25], ["Al", "4e", 0, 0.6631, 0.25], ["F", "8f", 0.1384, 0.4819, 0.6526], ["F", "8f", 0.1763, 0.1932, 0.656], ["F", "8f", 0.2169, 0.1781, 0.1439]], "relaxed_in": "r²SCAN+U (U = 3 eV on Cu)", "starting_structure": "a calculated one from the Alexandria database"}, "ground_state": {"method": "r²SCAN+U", "program": "dft", "energy_above_hull_meV_per_atom": 43, "magnetic_order": "antiferromagnetic", "kind_of_order_is_decided_in_this_method": false}, "notes_on_the_results": {"notes": ["By Löwdin's projections, Cu's d orbitals hold 9.15 electrons, and dxy + dx²−y² − (dxz + dyz)/2 − dz² is +0.81, with z along the axis of Vzz. These counts move charge from anions to cations, so they compare only between sites with like neighbours, and to about 0.03 electron. A positive imbalance makes Vzz more positive, but uneven p orbitals, which aren't counted, often outweigh it.", "The remaining notes are on the crystal's structure and ground state.", "The crystal's relaxation began in space group P-31c with 18 atoms in the primitive cell, and didn't keep that symmetry.", "The magnetic order is undecided, since the lowest states are too close to rank with confidence.", "The gap depends on the order: in r²SCAN+U and on the same k-points, another state, with a net moment of 1.0 μB per formula unit, has a gap that is 0.06 eV narrower.", "The electrons with a U may settle in several states, and this is the lowest that a search found in this cell."]}, "run_times": {"this_property": ["r²SCAN+U single point with electric field gradients (18 atoms, 160 k-points, spin-polarised): 55 s on 16 vCPUs (AMD EPYC).", "r²SCAN+U single point (18 atoms, 160 k-points, spin-polarised): 55 s on 16 vCPUs (AMD EPYC).", "Together these used 29 vCPU-minutes."]}}